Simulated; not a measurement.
{"formula": "Nb3Ge", "space_group": "Pm-3n", "property": "dilute substitutional solute", "of": {"solute": "Ga"}, "method": {"name": "r²SCAN supercell, relaxed in a fixed cell and corrected for its strain", "program": "dft", "known_error": "In pure non-magnetic metals, plain r²SCAN missed 22 measured heats of solution by 0.13 eV on average and up to 0.5, 32 changes of volume by 0.6 Å³ and up to 3.8, with transition metals' the worst, and 18 bindings with a vacancy by 0.07 eV and up to 0.2, and all three heats at saturation were 0.3 to 0.7 eV too high; no compound was checked; no magnet was checked in this functional."}, "notes": ["One atom of Ga took the place of one of Ge or Nb in a ferromagnetic supercell of 64 atoms that repeats every 10.3 Å, and the atoms were relaxed in the fixed cell. Each of two unlike sites was calculated.", "The remaining notes are on the crystal's structure and ground state.", "A real form can lie above another if it is made at high pressure or temperature. DFT can also misrank two forms, as r²SCAN puts rutile above anatase, and hcp Co above bcc."], "caution": "The crystal's structure or ground state is in some doubt; see the notes after the results.", "values": {"replaces": "Ge", "heat_of_solution_from_its_element_eV": -1.09, "chemical_potential_of_the_replaced_atom_for_that_heat_from_its_element_eV": -1.53, "heat_of_solution_at_saturation_eV": 0.05, "change_of_volume_Å3_per_solute_atom": 0.7}, "structure": {"cell": {"a": 5.147}, "sites": [["Nb", "6c", 0.25, 0, 0.5], ["Ge", "2a", 0, 0, 0]], "relaxed_in": "r²SCAN", "starting_structure": "a calculated one from the Materials Project"}, "ground_state": {"method": "r²SCAN", "program": "dft", "energy_above_hull_meV_per_atom": 50, "magnetic_order": "ferromagnetic", "kind_of_order_is_decided_in_this_method": false}, "notes_on_the_results": {"notes": ["Its heat of solution on Ge is −1.09 eV, counted from α-Ga (space group Cmce), so dissolving it gives off heat. By these energies the host lies above a mixture of other phases, and so can't grow in equilibrium. The conditions that those would set stand in for its growth, with a chemical potential, counted from the element at 0 K, of −1.53 eV for Ge. The heat would be −0.18 eV on Nb. At saturation the heat on Ge is 0.05 eV, with chemical potentials, counted from the elements at 0 K, of −1.14 eV for Ga and −1.53 eV for Ge, in equilibrium with elemental Nb, solid Nb₂Ge from Alexandria and solid Nb₅Ga₂Ge from Alexandria. That heat depends on how stable solid Nb₂Ge and solid Nb₅Ga₂Ge really are, for which only a predicted structure was used. The higher the heat at saturation, the less dissolves. The host lies 50 meV per atom above its competing phases of other formulas, and is taken as level with them for the chemical potentials, which is a convention: setting them by the host and some of those phases could move a heat by many times that much.", "With the Ga on Ge, relaxing moves the nearest atoms: 12 Nb by 0.01 Å outwards. The Ga stays on the site, and as nearest neighbours has 12 Nb at 2.89 Å. By the cell's stress and the host's bulk modulus, each atom of Ga would swell the crystal by 0.7 Å³, or 4% of a mean atom's volume. This state has no moments, and no run started with one on the solute.", "On Nb the Ga would change the volume by −1.0 Å³, and has 2 Nb at 2.59 Å and 4 Ge at 2.99 Å.", "No site between the atoms was calculated. Each cell was relaxed again after the Ga had been pushed 0.3 Å off its place, so that no symmetry could hold it. That gained no more than 0.02 eV. A lower form may still have been missed. Zero-point motion and the entropy of vibrations are left out.", "The remaining notes are on the crystal's structure and ground state.", "Another structure of this formula, one from the Materials Project in space group P4_2/n, lies 42 meV per atom below the crystal.", "The magnetic order is undecided, since the lowest states are too close to rank with confidence. DFT often gives a metal weak moments that the real one lacks, so this one's may not be real."]}, "run_times": {"this_property": ["Choice of a supercell: 3 s on 16 vCPUs (AMD EPYC).", "r²SCAN single point, 2 runs (8 atoms, 1,024 k-points, spin-polarised): 19 to 21 s each on 4 vCPUs (AMD EPYC).", "r²SCAN single point, 4 runs (8 atoms, 1,024 k-points, spin-polarised): 31 to 42 s each on 4 vCPUs (AMD EPYC), summing to 2.3 min.", "r²SCAN single point, 2 runs (64 atoms, 128 k-points): 37 s to 1.9 min each on 16 vCPUs (AMD EPYC).", "r²SCAN relaxation in a fixed cell, 10 runs (64 atoms, 3×3×3 k-mesh): from 52 s (spin-polarised, 3 steps) to 2.8 min (spin-polarised, 6 steps) on 16 vCPUs (AMD EPYC), summing to 18 min.", "Together these used 5.7 vCPU-hours.", "Its runs, timed or not, include those on the perfect crystal, but not any shared ones behind its elements' energies and its competing phases."]}}